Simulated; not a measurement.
{"formula": "GaAl2VO6", "space_group": "R3", "property": "electric field gradients and quadrupole couplings", "method": {"name": "r²SCAN+U (U = 1 eV on V)", "program": "dft", "known_error": "In our tests on 74 crystals, none a known magnet or with a U, 83 quadrupole couplings lay typically 10% from the measured ones, but small ones can be far off, and in four salts with nearly degenerate d orbitals Fe's Mössbauer splittings were mostly 1.6 to 3 times too large."}, "notes": ["The gradients are for atoms at rest. Vzz is the tensor's principal value of largest size. A coupling is the size of eQVzz/h, for the isotope's tabulated quadrupole moment Q (Stone, IAEA, INDC(NDS)-0833, 2021). A site's number counts its element's sites in the structure's order.", "The gradients are those of the magnetic state, whose order, uneven filling of the orbitals or slight distortion can give a site a gradient or an asymmetry that the structure's symmetry forbids. Where it makes a site's atoms differ, the largest is given. An NQR line leaves out the hyperfine field of that order, which would split it.", "The remaining notes are on the crystal's structure and ground state.", "In our tests on oxides, the gap in r²SCAN with a U missed measured ones by 0.5 eV on average, and was about as often too wide as too narrow.", "r²SCAN+U can choose the wrong magnetic order, or give one to a crystal that really has none."], "caution": "The crystal's structure or ground state is in some doubt; see the notes after the results.", "structure": {"cell": {"a": 4.907, "c": 13.226}, "sites": [["Ga", "3a", 0, 0, 0], ["Al", "3a", 0, 0, 0.2067], ["Al", "3a", 0, 0, 0.71], ["V", "3a", 0, 0, 0.5021], ["O", "9b", 0.0366, 0.6849, 0.2761], ["O", "9b", 0.0447, 0.353, 0.7755]], "relaxed_in": "r²SCAN+U (U = 1 eV on V)", "starting_structure": "a calculated one from the Alexandria database"}, "values": {"sites": {"Ga": {"Vzz_1e21_V_per_m2": 2.95, "asymmetry": 0.0, "isotope": "69Ga", "quadrupole_coupling_size_MHz": 12.2, "highest_NQR_line_MHz": 6.09}, "Al1": {"Vzz_1e21_V_per_m2": 0.2, "asymmetry": 0.0, "Vzz_axis": "along c", "isotope": "27Al", "quadrupole_coupling_size_MHz": 0.726, "highest_NQR_line_MHz": 0.218}, "Al2": {"Vzz_1e21_V_per_m2": 0.66, "asymmetry": 0.0, "Vzz_axis": "along c", "isotope": "27Al", "quadrupole_coupling_size_MHz": 2.33, "highest_NQR_line_MHz": 0.7}, "V": {"Vzz_1e21_V_per_m2": 9.5, "asymmetry": 0.01, "isotope": "51V", "quadrupole_coupling_size_MHz": 11.9, "highest_NQR_line_MHz": 2.56}, "O1": {"Vzz_1e21_V_per_m2": -4.67, "asymmetry": 0.7, "isotope": "17O", "quadrupole_coupling_size_MHz": 2.89, "highest_NQR_line_MHz": 0.802}, "O2": {"Vzz_1e21_V_per_m2": -3.31, "asymmetry": 0.66, "isotope": "17O", "quadrupole_coupling_size_MHz": 2.05, "highest_NQR_line_MHz": 0.573}}}, "ground_state": {"method": "r²SCAN+U", "program": "dft", "energy_above_hull_meV_per_atom": 38, "magnetic_order": "antiferromagnetic"}, "notes_on_the_results": {"notes": ["By Löwdin's projections, Al1's p orbital along the axis of Vzz holds 0.42 electrons, and the two across it 0.43 each on average; Al2's p orbital along the axis of Vzz holds 0.43 electrons, and the two across it 0.42 each on average. These counts move charge from anions to cations, so they compare only between sites with like neighbours, and to about 0.03 electron. In our tests an imbalance of under 0.2 electron followed the gradient poorly.", "The remaining notes are on the crystal's structure and ground state.", "The electrons with a U may settle in several states, and this is the lowest that a search found in this cell."]}, "run_times": {"this_property": ["r²SCAN+U single point with electric field gradients (20 atoms, 216 k-points, spin-polarised): 33 s on 16 vCPUs (AMD EPYC).", "r²SCAN+U single point (20 atoms, 216 k-points, spin-polarised): 44 s on 16 vCPUs (AMD EPYC).", "Together these used 21 vCPU-minutes."]}}